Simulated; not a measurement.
{"formula": "Al2Sn(BO3)2F2", "space_group": "I4_1/amd", "property": "point defect", "of": {"defect": "Yb on Sn's site"}, "method": {"name": "r²SCAN supercell at one k-point, searched from several starting structures in PBEsol, corrected for its size, and set against HSE06's band edges", "program": "VASP 6.6.1, with our DFT code for the band edges and the permittivity, and pydefect 0.10.1 for the correction", "known_error": "Levels of a 4f shell weren't checked against measurement, but in r²SCAN Eu's lay 1.1 and 2.9 eV nearer the valence band, in two crystals, than an empirical model of spectra puts them; formation energies were 0.5 eV off for Schottky and Frenkel pairs, nearly all in halides, and a like calculation of neutral oxygen vacancies was 0.8 eV off."}, "notes": ["Charges from +2 to −4 were calculated, in a supercell of 52 atoms whose images lie 9.8 Å apart. There, at one mean-value k-point, away from Γ, VASP relaxed 26 defect structures with PBEsol, and then, with r²SCAN, the best at each charge that the defect held. A relaxation stops, often at its first step in the second functional, once it is predicted to gain under 4 meV more in the first or 8 meV in the second, and that gain is counted. One that runs out of steps may have up to 50 meV left. The size correction (after Kumagai and Oba) uses a static permittivity of 4.4 to 6.1 by axis.", "The band edges are HSE06's, by our DFT code, 5.3 eV apart. Aligned by the mean electrostatic potential, HSE06's valence-band top lies 0.44 eV below r²SCAN's, and its conduction-band bottom 0.20 eV above r²SCAN's, whose gap is 4.68 eV with the supercell's settings. These values leave out spin–orbit coupling, which narrows the ground state's gap by 0.02 eV. Unless it is said below, a deep level stays put while those edges move, so its depth changes by that edge's shift.", "Each charge's spin was chosen at a k-point that splits degenerate levels, and in PBEsol unless another came close there, so a higher one may be the true one. An electron that might trap itself beside it wasn't sought. Only the nearest neighbours are listed, so longer bonds may be left out.", "The remaining notes are on the crystal's structure and ground state.", "The gap in r²SCAN is typically 20 to 30% too narrow, by our tests."], "structure": {"origin_choice": 2, "cell": {"a": 11.868, "c": 10.301}, "sites": [["Al", "16f", 0.1229, 0, 0], ["Sn", "8e", 0, 0.25, 0.1565], ["B", "16h", 0, 0.0851, 0.7761], ["O", "16h", 0, 0.0138, 0.8801], ["O", "32i", 0.0957, 0.1276, 0.72], ["F", "16g", 0.2294, 0.4794, 0.875]], "relaxed_in": "r²SCAN", "starting_structure": "a measured one from the Crystallography Open Database"}, "values": {"stable_charges": null, "transition_levels": null, "formation_energy_with_fermi_level_at_valence_band_top_eV": null, "formation_energy_with_fermi_level_in_mid_gap_eV": null}, "ground_state": {"method": "r²SCAN", "program": "our DFT code", "energy_above_hull_meV_per_atom": 0, "magnetic_order": "none"}, "notes_on_the_results": {"notes": ["The defect's levels aren't settled, since at a charge of +2, +1, −1 and −2 a run didn't finish or didn't settle, and at a charge of −3 and −4 the whole cell rearranged. Started from the same rearrangement, the perfect supercell gains nothing that matters in PBEsol, so the rearrangement is the defect's own, and reaches too far for this cell.", "The study goes on without counting those runs of the defect, so none of the numbers below is settled. That leaves no calculated state at a charge of +2, +1, −3 and −4, though one there may be stable. It may lie far lower, so any formation energy below may be far too high, and any charge beyond those that were calculated is a guess. As the Fermi level rises through the gap, the defect's charge goes from 0 to −2. (0/−2) lies 4.40 eV above the valence-band top and 0.93 eV below the conduction-band bottom. It takes more than one electron at once (negative U), and there the charge −1 lies 0.44 eV higher.", "At a charge of 0, it has 4 O at 2.30 Å and 2 B at 2.73 Å, where Sn had 4 O at 2.26 Å and 2 B at 2.71 Å. At a charge of −2, with two unpaired electrons and 79% of the atoms' spin on one Sn, it has 4 O at 2.30 Å and 2 B at 2.72 Å, where Sn had 4 O at 2.26 Å and 2 B at 2.71 Å, and one Sn atom has moved 1.2 Å towards the defect's site.", "Formation energy, not settled: 2.05 eV with the Fermi level in mid-gap (2.05 eV at the valence-band top and 0.19 eV at the conduction-band bottom), under the conditions of growth that favour the defect most, with chemical potentials, counted from the elements at 0 K, of −5.06 eV for Yb and 0.00 eV for Sn, in equilibrium with elemental Sn, solid Al₆(BO₃)₅F₃ from the Materials Project, solid YbF₃ from the Materials Project and solid YbBO₃ (structure by analogy).", "At a charge of −2 the defect can capture a hole from the valence-band top, which frees 3.96 eV. Its luminescence isn't settled, since its levels aren't, so these numbers are only for information. The atoms then move, by 12.9 amu^½ Å in mass-weighted distance, and give 0.93 eV to phonons, so the emission peaks at 3.02 eV. By the forces that set off that motion, the phonons' mean energy is 18 meV, and so the Huang–Rhys factor is 52. That makes the band 0.31 eV wide at half its height in the cold, and 0.53 eV at 300 K. The two states' parabolas cross 2.5 eV up, which is the classical barrier to capture without light. Any error in HSE06's gap passes into these energies. This capture is at the level (−1/−2), 3.96 eV above the valence-band top and 1.37 eV below the conduction-band bottom. That isn't among the levels above, since the state at a charge of −1 misses being stable by 0.44 eV where it comes nearest. In that state, with one unpaired electron and 67% of the atoms' spin on one Sn and one Yb, it has 4 O at 2.34 Å and 2 B at 2.75 Å, where Sn had 4 O at 2.26 Å and 2 B at 2.71 Å.", "At a charge of +2, +1, −1, −2, −3 and −4 at least one starting structure didn't settle, or rearranged the whole cell, and is left out. Where Yb has a partly filled d or f shell, its levels are less sure, since r²SCAN misplaces such a shell. Spin–orbit coupling is left out, though it is strong in the f shell of Yb. Not every starting structure settled in the search for a distortion that traps a hole at a charge of 0, so a lower state at a charge of +1 may have been missed.", "These further numbers aren't settled. States at a charge of −3 and −4 aren't counted, since the whole cell rearranged. If they are counted, then by r²SCAN's own states, at 0, −1, −2, −3 and −4, (−2/−3) lies 0.37 eV below the conduction-band bottom, and (−3/−4) lies 0.15 eV below the conduction-band bottom. At a charge of +1 the search for a trapped hole found one that is bound by 4.55 eV, but its level reached the gap's other edge, where this method can't follow it. The distortion that traps the hole costs 0.58 eV, so that its light would peak at 0.20 eV."]}, "run_times": {"this_property": ["Our DFT code, r²SCAN single point (52 atoms, 3×3×3 k-mesh): 24 s on 4 vCPUs (AMD EPYC).", "Our DFT code, HSE06 single point (52 atoms, 2×2×2 k-mesh): 1.7 min on 16 vCPUs (AMD EPYC).", "Our DFT code, r²SCAN single point with band energies (52 atoms, 3×3×3 k-mesh, bands at 4 k-points): 11 s on 16 vCPUs (AMD EPYC).", "Our DFT code, r²SCAN DFPT Γ-point phonons, permittivity and Born charges with their ground state (52 atoms, 3×3×3 k-mesh, further k-points of its own for the field's response): 2.6 min on 16 vCPUs (AMD EPYC).", "pydefect, finite-size charge corrections, 26 runs: 2 to 3 s each on 4 vCPUs, summing to 57 s.", "Its runs, timed or not, include those on the perfect crystal, and any on an element, but not those behind its hull of competing phases."]}}